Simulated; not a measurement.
{"formula": "Ba2AlNbO6", "space_group": "Fm-3m", "property": "point defect", "of": {"defect": "W on Nb's site"}, "method": {"name": "r²SCAN supercell at one k-point, searched from several starting structures in PBEsol, relaxed in VASP, given its energies by single points in our DFT code, corrected for its size, and set against HSE06's band edges", "program": "VASP 6.6.1 for the supercells' structures, with our DFT code for their energies, our DFT code for the band edges and the permittivity, and pydefect 0.10.1 for the correction", "known_error": "Twenty donors' levels were 0.15 eV from measured ones on average, but the seven deeper than 0.1 eV were 0.4 off and the worst 1.4; formation energies were 0.5 eV off for Schottky and Frenkel pairs, nearly all in halides, and a like calculation of neutral oxygen vacancies was 0.8 eV off. All those tests but the oxygen vacancies' had VASP's energies for the supercells, and not our DFT code's. The cells weren't relaxed again in our DFT code, which would usually change the energies only slightly. A capture's relaxation and emission peak are more sensitive to that."}, "notes": ["Spin–orbit coupling is left out, though it is strong in the 5d shell of W, so any level or spin that involves that shell is less sure.", "The remaining notes are on the crystal's structure and ground state.", "In a wide-gap oxide of Ti, V, Nb, Ta, Mo or W, the gap in r²SCAN is typically 0 to 15% below the measured edge of absorption, by our tests."], "caution": "Some of these results are doubtful; see the notes after them.", "values": {"host_band_gap_eV": 4.49, "stable_charges": [1, 0, -1, -2], "further_charges_may_be_stable": true, "transition_levels": [{"charges": "+1/0", "above_valence_band_eV": 3.8, "below_conduction_band_eV": 0.69}, {"charges": "0/-1", "above_valence_band_eV": 4.14, "below_conduction_band_eV": 0.34}, {"charges": "-1/-2", "above_valence_band_eV": 4.35, "below_conduction_band_eV": 0.14}], "formation_energy_with_fermi_level_at_valence_band_top_eV": {"+1": -2.78, "0": 1.02, "-1": 5.17, "-2": 9.51}, "formation_energy_with_fermi_level_in_mid_gap_eV": -0.54, "growth_for_these_energies": {"favours_the_defect": "most", "chemical_potentials_from_elements_at_0_K_eV": {"W": 0.0, "Nb": -2.03}, "in_equilibrium_with": ["the phases into which the crystal would decompose, in its place", "elemental W", "solid BaAl₂O₄ from the Materials Project", "solid Ba₅Nb₄O₁₅ from the Materials Project", "solid Ba₄AlNbO₈ (structure by analogy)", "solid Ba₂WO₅ from the Materials Project"]}, "unpaired_electrons": {"+1": 0, "0": 1, "-1": 2, "-2": 3}, "capture_of_a_carrier": {"charge_before": 0, "captures": "hole", "zero_phonon_line_eV": 3.8, "relaxation_energy_eV": 0.97, "mean_phonon_energy_meV": 79, "huang_rhys_factor": null, "classical_barrier_to_nonradiative_capture_eV": null, "emission_peak_if_radiative_eV": 2.82, "emission_width_at_300_K_eV": 0.68}}, "structure": {"cell": {"a": 7.976}, "sites": [["Ba", "8c", 0.25, 0.25, 0.25], ["Al", "4a", 0, 0, 0], ["Nb", "4b", 0.5, 0.5, 0.5], ["O", "24e", 0.2476, 0, 0]], "relaxed_in": "r²SCAN", "starting_structure": "a calculated one from the Alexandria database"}, "ground_state": {"method": "r²SCAN", "program": "our DFT code", "energy_above_hull_meV_per_atom": 10, "magnetic_order": "none"}, "notes_on_the_results": {"notes": ["Charges from +1 to −3 were calculated, in a supercell of 60 atoms whose images lie 9.8 Å apart. There, at one mean-value k-point, away from Γ, VASP relaxed 18 defect structures with PBEsol, and then, with r²SCAN, the best at each charge that the defect held. A relaxation stops, often at its first step in the second functional, once it is predicted to gain under 4 meV more in the first or 8 meV in the second, and that gain is counted. One that runs out of steps may have up to 50 meV left. The size correction (after Kumagai and Oba) uses a static permittivity of 28.", "Aligned by the mean electrostatic potential, HSE06's valence-band top lies 0.78 eV below r²SCAN's, and its conduction-band bottom 0.31 eV above r²SCAN's, whose gap is 3.40 eV with the supercell's settings. Unless it is said below, a deep level stays put while those edges move, so its depth changes by that edge's shift.", "The formation energies and levels are from single points in our DFT code with r²SCAN, at the same k-point, on the structures that VASP relaxed: the perfect cell's and the defect's at charges of +1, 0, −1, −2 and −3. The elements' energies are our DFT code's too, as the chemical potentials are. The structures, the spins, the orbitals that decide which states count and the relaxation that follows a capture are VASP's. So are r²SCAN's own gap and band edges above, and the energy by which the perfect crystal traps a carrier, which therefore compares only roughly with the energies here.", "At a charge of +1, it has 6 O at 1.94 Å, where Nb had 6 O at 2.01 Å. At a charge of 0, with one unpaired electron and 75% of the atoms' spin on one W, it has 6 O at 1.94 to 2.04 Å, where Nb had 6 O at 2.01 Å. At a charge of −1, with two unpaired electrons and 78% of the atoms' spin on one W, it has 6 O at 2.03 to 2.10 Å, where Nb had 6 O at 2.01 Å. At a charge of −2, with three unpaired electrons and 72% of the atoms' spin on one W, it has 6 O at 2.10 Å, where Nb had 6 O at 2.01 Å.", "These energies put the crystal 10 meV per atom above its competing phases of other formulas, which is within the functional's error, so it is taken as level with them, which narrows the chemical potentials' range or fixes them.", "At a charge of 0 the defect can capture a hole from the valence-band top, which frees 3.80 eV. The atoms then move, by 1.3 amu^½ Å in mass-weighted distance, and give 0.97 eV to phonons, so the emission peaks at 2.82 eV. Of that relaxation, 0.41 eV is the correction for the cell's size, mostly for the ions' polarisation beyond it. The motion and its forces are only those within the cell. By the forces that set off that motion, the phonons' mean energy is 79 meV. That makes the band 0.65 eV wide at half its height in the cold, and 0.68 eV at 300 K. The classical barrier to capture and the Huang–Rhys factor are too sensitive to the small forces that were left on the initial structure to be given. Any error in HSE06's gap passes into these energies. Stiff modes rule the phonons' mean energy, so a Huang–Rhys factor made from it would be a lower bound. This isn't the light of a transition within W's own d or f shells, which wasn't calculated. The hole is taken from its band's edge, though by this method it first traps itself in this crystal, by 0.30 eV, which would lower the zero-phonon line by as much. In our tests in GaN, this method's emission peaks were 0.15 to 0.9 eV too low.", "Where W has a partly filled d or f shell, its levels are less sure, since r²SCAN misplaces such a shell. At a charge of −3 a state with two unpaired electrons lay lowest in PBEsol, but had some of its charge in a band. So the one that was kept, with no unpaired electrons, may be an excited state, and that charge more stable than it seems. That near the conduction-band bottom, and at so high a charge, (−1/−2) may not lie in the gap at all, given the error of the correction for the cell's size.", "With the Fermi level at the valence-band top, the formation energy is 15.41 eV at a charge of −3. By these runs that charge is never stable, and in a larger cell the defect may not keep it.", "O₂ is taken as no richer than at 1000 K and 1 bar, and all else is at 0 K. With the Fermi level less than 2.78 eV above the valence-band top its energy is below zero, so it would form until it had pushed the Fermi level back.", "The level (−1/−2) lies inside r²SCAN's own conduction band, and would leave the gap if it moved with that edge to HSE06's. By this method, the last electron at a charge of −1 and −2 is bound hardly more deeply, if at all, than one that traps itself in the perfect crystal, which gains 0.45 eV with its self-interaction avoided. So it may belong or pass to the host, and those charges may not be stable. The charge −1 is stable by only 0.10 eV, which is within this method's error, so it may not be stable at all. Each charge's spin was chosen at a k-point that splits degenerate levels, and in PBEsol unless another came close there, so a higher one may be the true one. Only the nearest neighbours are listed, so longer bonds may be left out. In such a compound of Nb, HSE06's gap may be too wide as well as too narrow, and the levels' depths err with it. The edges' error also passes into the formation energies of charged states, and of those with a shallow or localised carrier."]}, "run_times": {"this_property": ["Our DFT code, r²SCAN single point (10 atoms, 4×4×4 k-mesh): 4 s on 4 vCPUs (AMD EPYC).", "Our DFT code, HSE06 single point (10 atoms, 4×4×4 k-mesh): 10 s on 16 vCPUs (AMD EPYC).", "Our DFT code, r²SCAN single point with band energies (10 atoms, 5×5×5 k-mesh, bands at 4 k-points): 6 s on 4 vCPUs (AMD EPYC).", "Our DFT code, r²SCAN DFPT Γ-point phonons, permittivity and Born charges with their ground state (10 atoms, 4×4×4 k-mesh, further k-points of its own for the field's response): 22 s on 4 vCPUs (AMD EPYC).", "pydefect, finite-size charge corrections, 23 runs: 2 to 3 s each on 4 vCPUs (AMD EPYC), summing to 49 s.", "Our DFT code, r²SCAN single point, 6 runs (60 atoms, 1 k-point): from 16 s (charged cell) to 1.7 min on 4 vCPUs (Intel Xeon), summing to 5.3 min.", "Its runs, timed or not, include those on the perfect crystal, and any on an element, but not those behind its hull of competing phases."]}}